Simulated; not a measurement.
{"property": "core-level binding energies and their shifts (XPS)", "surface": "bare C54-TiSi₂(001)", "species": "AlEt3 (triethylaluminium), adsorbed whole. 2 of its C are each bonded to 1 Ti of the surface; 3 of its H are each bonded to 1 Ti of the surface; its Al is bonded to 1 Si and 1 Ti of the surface.", "structure_from": "r²SCAN+rVV10 in our DFT code relaxed it, after a search with a learned potential. It's the lowest structure found in which the adsorbate stays whole, and its reactions, which may lead lower, weren't searched for. In that functional it lies at -2.25 eV from the clean slab and the free adsorbate.", "series": ["Core levels after adsorption of compounds of Al on bare C54-TiSi₂(001), changing the ligands", "Core levels after adsorption of AlEt3 on bare silicides and aluminides, changing the compound"], "slab": "The slab was cut from the bulk crystal, with 4 atomic layers. The lowest 2 are held at the bulk's places. Here its cell has 32 Ti, 64 Si, Al, 6 C and 15 H in all, on 1.57 nm², which makes 0.64 of the added species per nm². This four-layer slab takes a slight (2×1) distortion, which is calculated and not a measured one. The clean face is metastable, as a rearranged form of a slab of 96 atoms lies about 1.1 eV lower in r²SCAN+rVV10.", "definition": "A binding energy is the energy that takes one electron out of that atom's core shell, with the other electrons relaxed and the nuclei held, as in the main line of an X-ray photoelectron spectrum (XPS). It counts from the Fermi level. For a shift from a gas, the clean face's work function is added. A shift is this line less the other, so that a positive one is a higher binding energy. Its initial-state part is the change in the depth of the shell's Kohn–Sham level without a hole, and its final-state part is the rest, which is negative where the hole is better screened. Satellites, multiplets and vibrations are left out.", "method": "Plane-wave PAW DFT in VASP 6.6.1, in r²SCAN, RPBE and PBEsol, all on that one structure, with a cutoff of 450 eV, real-space projectors, Gaussian smearing of 0.15 eV, a Γ-centred 3×3 mesh, and the Coulomb kernel cut off across the vacuum. The PAW files are Ti_sv, Si_GW, Al_GW, C and H. Each energy is the difference of two self-consistent total energies, with and without the hole (ΔSCF). The hole is spherical and has no spin, and the rest of the core is frozen. The runs have no spin. The electron goes to the Fermi level. Our own classical correction, for a charge and its mirror image with the calculated dipole, takes out the repulsion of the hole's periodic images. Charges are Bader's, from critic2, and count the hole's own. They're only a rough guide to a shift, since a hole makes its atom's basin swell, and the border between two atoms of one element moves easily. So a species' gain of Bader electrons overstates what the hole draws from the slab, most of all where its atom is bonded to the surface. A bond here is a distance within about 0.4 Å of the sum of two covalent radii.", "scale": "The calculation gives only differences, so each functional is made to match one measured line of each element, which no shift depends on: Al 2p3/2 at 72.7 eV from the Fermi level in aluminium (as given by Preobrajenski et al., 2021); C 1s at 290.84 eV in CH4 gas (as given by Wang and Chong, 2025); Ti 2p3/2 at 453.8 eV from the Fermi level in titanium (as given by the X-Ray Data Booklet); Si 2p3/2 at 107.1 eV in SiH4 gas (our estimate from the 107.3 eV that Ozaki et al., 2016 give for Si 2p, which we take for the doublet's centre).", "known_errors": "Our lab check was on faces of metals, clean and with atoms or small molecules. r²SCAN missed 19 measured shifts of the substrate's own top atoms by 0.07 eV on average, or 20% of their mean size (RPBE by 0.06 eV and PBEsol by 0.06 eV), and by 0.1 at most, and had the right sign in 15 of the 15 of 0.2 eV or more. It missed 34 binding energies by 0.20 eV on average, or 0.05% (RPBE by 0.26 eV and PBEsol by 0.27 eV), and by 0.7 at most. In a change of those from one species or surface to another it missed by 0.29 eV, or 23% of the changes' mean size. That met our own marks. It had no case like this one, with such a species on this sort of substrate, so these values' errors may be larger. The scale of Al and Ti is set in a metallic crystal, and carries over to other materials less well. On such scales r²SCAN's binding energies of gases were off from measurements by -0.1 to +0.1 eV for Sn, -1.2 to -0.3 eV for Ti, -1.1 to -0.3 eV for Cr, +0.3 to +0.4 eV for Fe and +0.2 to +0.9 eV for Co (at most 0.3%), and no other element was tested. A distance between such a line and another element's has that error too, and shifts between like compounds should be surer. On the molecules by which we chose the PAW files, r²SCAN's shifts differed on average from those of all-electron PySCF, whose whole core relaxes, by 0.15 eV for Al (6%; 6 molecules; 0.09 eV in the final-state part alone), 0.05 eV for C (1%; 10 molecules; 0.03 eV in the final-state part alone), 0.09 eV for Ti (3%; 3 molecules; 0.10 eV in the final-state part alone) and 0.18 eV for Si (7%; 6 molecules; 0.11 eV in the final-state part alone). In tests on Al, Cu or Ru, a line moved by 0.02 eV on average and 0.07 at most with the holes twice as far apart, at the same coverage (6 holes, in PBEsol); by 0.01 eV on average and 0.02 at most with a finer k-mesh (6 holes, in PBEsol); by 0.04 eV on average and 0.14 at most with a cutoff of 600 eV and exact projectors (6 holes, in r²SCAN). At the top of a tall species the holes' distance moved one by 0.11 eV. No thicker slab of a metal was tested. No shift of a surface species from a free molecule was checked against measurements, and such a one also has the error of the face's vacuum level. The lines are for this coverage, and include the field of the species in the other cells. In three PBEsol tests outside metals, a quarter of the coverage moved a line by 0.14 to 0.37 eV, or 14 to 27% of the species' change to the vacuum level. A line also depends on its structure: bonds 0.02 Å shorter moved one molecule's Hf 4f by 0.22 eV.", "substrate": {"about": "Its own lines are of a hole in a supercell of 108 atoms of the bulk crystal, at the slab's calculated lattice. The scales' crystals have lattices of their own, so even a pure metal's line can differ a little from the one that sets its scale.", "binding_energy_eV": {"Ti 2p3/2": {"r²SCAN": 453.35, "RPBE": 453.39, "PBEsol": 453.36}, "Si 2p3/2": {"r²SCAN": 98.97, "RPBE": 99.08, "PBEsol": 99.16}}, "clean_face's_work_function_eV": {"r²SCAN": 3.76, "RPBE": 3.66, "PBEsol": 3.84}, "work_function_with_the_species_in_r²SCAN_eV": 3.61}, "lines": [{"line": "Al 2p3/2", "atom": "Al1", "which_is": "Al in AlEt3, bonded to 3 C, and to Si and Ti of the surface", "atoms_like_it_with_itself": 1, "bond_lengths_ang": {"C": [2.0, 2.02, 2.08], "surface Si": [2.54], "surface Ti": [2.97]}, "height_over_the_clean_face's_outermost_heavy_atom_ang": 2.4, "binding_energy_eV": {"r²SCAN": 72.39, "RPBE": 72.4, "PBEsol": 72.35}, "shifts": [{"from": "free AlEt3's Al bonded to 3 C", "eV": {"r²SCAN": -2.75, "RPBE": -2.78, "PBEsol": -2.68}, "initial-state_part_in_r²SCAN_eV": -0.08, "final-state_part_in_r²SCAN_eV": -2.67}], "in_r²SCAN": {"bader_charge_without_and_with_the_hole_e": [2.18, 1.6], "species'_gain_of_bader_electrons_with_the_hole": 1.1, "correction_for_the_hole's_images_already_included_eV": -0.02}}, {"line": "C 1s", "atom": "C2", "which_is": "C in AlEt3, bonded to 2 H, C and Al, and to Ti of the surface", "atoms_like_it_with_itself": 1, "bond_lengths_ang": {"H": [1.1, 1.12], "C": [1.54], "Al": [2.08], "surface Ti": [2.46]}, "height_over_the_clean_face's_outermost_heavy_atom_ang": 2.5, "binding_energy_eV": {"r²SCAN": 284.07, "RPBE": 284.06, "PBEsol": 284.13}, "shifts": [{"from": "free AlEt3's C bonded to 2 H, C and Al", "eV": {"r²SCAN": -1.53, "RPBE": -1.61, "PBEsol": -1.5}, "initial-state_part_in_r²SCAN_eV": 0.98, "final-state_part_in_r²SCAN_eV": -2.51}], "in_r²SCAN": {"bader_charge_without_and_with_the_hole_e": [-0.71, -1.35], "species'_gain_of_bader_electrons_with_the_hole": 0.44, "correction_for_the_hole's_images_already_included_eV": -0.02}}, {"line": "C 1s", "atom": "C3", "which_is": "C in AlEt3, bonded to 3 H and C, and to Ti of the surface", "atoms_like_it_with_itself": 1, "bond_lengths_ang": {"H": [1.09, 1.11, 1.11], "C": [1.53], "surface Ti": [2.64]}, "height_over_the_clean_face's_outermost_heavy_atom_ang": 2.6, "binding_energy_eV": {"r²SCAN": 284.94, "RPBE": 284.89, "PBEsol": 284.89}, "shifts": [{"from": "free AlEt3's C bonded to 3 H and C", "eV": {"r²SCAN": -1.65, "RPBE": -1.75, "PBEsol": -1.64}, "initial-state_part_in_r²SCAN_eV": 0.94, "final-state_part_in_r²SCAN_eV": -2.59}], "in_r²SCAN": {"bader_charge_without_and_with_the_hole_e": [0.0, -1.12], "species'_gain_of_bader_electrons_with_the_hole": 0.42, "correction_for_the_hole's_images_already_included_eV": -0.02}}, {"line": "C 1s", "atom": "C4", "which_is": "C in AlEt3, bonded to 2 H, C and Al", "atoms_like_it_with_itself": 2, "bond_lengths_ang": {"H": [1.1, 1.1], "C": [1.54], "Al": [2.0]}, "height_over_the_clean_face's_outermost_heavy_atom_ang": 3.2, "binding_energy_eV": {"r²SCAN": 283.7, "RPBE": 283.71, "PBEsol": 283.78}, "shifts": [{"from": "free AlEt3's C bonded to 2 H, C and Al", "eV": {"r²SCAN": -1.9, "RPBE": -1.96, "PBEsol": -1.86}, "initial-state_part_in_r²SCAN_eV": 0.04, "final-state_part_in_r²SCAN_eV": -1.94}], "in_r²SCAN": {"bader_charge_without_and_with_the_hole_e": [-0.61, -1.29], "species'_gain_of_bader_electrons_with_the_hole": 0.38, "range_of_the_like_atoms'_initial-state_shifts_from_this_one_eV": [0.0, 0.15], "correction_for_the_hole's_images_already_included_eV": -0.06}}, {"line": "C 1s", "atom": "C5", "which_is": "C in AlEt3, bonded to 3 H and C", "atoms_like_it_with_itself": 1, "bond_lengths_ang": {"H": [1.09, 1.09, 1.09], "C": [1.54]}, "height_over_the_clean_face's_outermost_heavy_atom_ang": 3.4, "binding_energy_eV": {"r²SCAN": 285.08, "RPBE": 285.06, "PBEsol": 285.02}, "shifts": [{"from": "free AlEt3's C bonded to 3 H and C", "eV": {"r²SCAN": -1.51, "RPBE": -1.58, "PBEsol": -1.5}, "initial-state_part_in_r²SCAN_eV": 0.45, "final-state_part_in_r²SCAN_eV": -1.96}], "in_r²SCAN": {"bader_charge_without_and_with_the_hole_e": [0.03, -1.1], "species'_gain_of_bader_electrons_with_the_hole": 0.37, "correction_for_the_hole's_images_already_included_eV": -0.07}}, {"line": "C 1s", "atom": "C6", "which_is": "C in AlEt3, bonded to 3 H and C", "atoms_like_it_with_itself": 1, "bond_lengths_ang": {"H": [1.09, 1.11, 1.11], "C": [1.54]}, "height_over_the_clean_face's_outermost_heavy_atom_ang": 2.7, "binding_energy_eV": {"r²SCAN": 284.99, "RPBE": 284.95, "PBEsol": 284.94}, "shifts": [{"from": "free AlEt3's C bonded to 3 H and C", "eV": {"r²SCAN": -1.59, "RPBE": -1.69, "PBEsol": -1.58}, "initial-state_part_in_r²SCAN_eV": 0.87, "final-state_part_in_r²SCAN_eV": -2.46}], "in_r²SCAN": {"bader_charge_without_and_with_the_hole_e": [-0.05, -1.1], "species'_gain_of_bader_electrons_with_the_hole": 0.38, "correction_for_the_hole's_images_already_included_eV": -0.03}}, {"line": "Ti 2p3/2", "atom": "Ti7", "which_is": "surface Ti bonded to H and 8 Si, and to C and Al of the species", "atoms_like_it_with_itself": 1, "bond_lengths_ang": {"H": [2.06], "Si": "2.60 to 2.98", "species C": [2.46], "species Al": [2.97]}, "height_over_the_clean_face's_outermost_heavy_atom_ang": 0.1, "binding_energy_eV": {"r²SCAN": 454.07, "RPBE": 454.05, "PBEsol": 454.02}, "shifts": [{"from": "the substrate's own line", "eV": {"r²SCAN": 0.72, "RPBE": 0.65, "PBEsol": 0.66}, "initial-state_part_in_r²SCAN_eV": 1.08, "final-state_part_in_r²SCAN_eV": -0.36}], "in_r²SCAN": {"bader_charge_without_and_with_the_hole_e": [1.32, 0.91], "correction_for_the_hole's_images_already_included_eV": 0.0}}, {"line": "Si 2p3/2", "atom": "Si8", "which_is": "surface Si bonded to 4 Ti and Si, and to Al of the species", "atoms_like_it_with_itself": 1, "bond_lengths_ang": {"Ti": [2.53, 2.68, 2.76, 2.81], "Si": [2.58], "species Al": [2.54]}, "height_over_the_clean_face's_outermost_heavy_atom_ang": 0.0, "binding_energy_eV": {"r²SCAN": 98.97, "RPBE": 99.08, "PBEsol": 99.19}, "shifts": [{"from": "the substrate's own line", "eV": {"r²SCAN": 0.0, "RPBE": 0.0, "PBEsol": 0.03}, "initial-state_part_in_r²SCAN_eV": 0.12, "final-state_part_in_r²SCAN_eV": -0.12}], "in_r²SCAN": {"bader_charge_without_and_with_the_hole_e": [-0.95, -1.33], "correction_for_the_hole's_images_already_included_eV": 0.0}}, {"line": "Ti 2p3/2", "atom": "Ti9", "which_is": "surface Ti bonded to H and 8 Si", "atoms_like_it_with_itself": 1, "bond_lengths_ang": {"H": [2.19], "Si": "2.56 to 2.86"}, "height_over_the_clean_face's_outermost_heavy_atom_ang": 0.0, "binding_energy_eV": {"r²SCAN": 453.84, "RPBE": 453.85, "PBEsol": 453.82}, "shifts": [{"from": "the substrate's own line", "eV": {"r²SCAN": 0.49, "RPBE": 0.46, "PBEsol": 0.46}, "initial-state_part_in_r²SCAN_eV": 0.87, "final-state_part_in_r²SCAN_eV": -0.38}], "in_r²SCAN": {"bader_charge_without_and_with_the_hole_e": [1.25, 0.85], "correction_for_the_hole's_images_already_included_eV": 0.0}}, {"line": "Ti 2p3/2", "atom": "Ti10", "which_is": "surface Ti bonded to H and 8 Si, and to C of the species", "atoms_like_it_with_itself": 1, "bond_lengths_ang": {"H": [2.18], "Si": "2.55 to 2.90", "species C": [2.64]}, "height_over_the_clean_face's_outermost_heavy_atom_ang": 0.0, "binding_energy_eV": {"r²SCAN": 453.9, "RPBE": 453.89, "PBEsol": 453.86}, "shifts": [{"from": "the substrate's own line", "eV": {"r²SCAN": 0.54, "RPBE": 0.5, "PBEsol": 0.5}, "initial-state_part_in_r²SCAN_eV": 0.93, "final-state_part_in_r²SCAN_eV": -0.39}], "in_r²SCAN": {"bader_charge_without_and_with_the_hole_e": [1.27, 0.87], "correction_for_the_hole's_images_already_included_eV": 0.0}}], "agreement_of_the_functionals": {"shifts_whose_sign_they_agree_on": 9, "shifts_whose_sign_they_disagree_on": 0, "other_shifts_within_0.1_eV_of_zero_in_one_or_more": 1, "their_mean_span": "0.08 eV, or 6% of the shifts' mean size"}, "clean_face's_top_atoms'_binding_energies_in_r²SCAN_eV": ["Si bonded to 2 Si and 4 Ti, 0.1 Å deep: 99.04", "Ti bonded to 8 Si, 0.1 Å deep: 453.74", "Ti bonded to 10 Si, 2.2 Å deep: 453.35", "Ti bonded to 10 Si, 2.1 Å deep: 453.68", "Si bonded to 2 Si and 5 Ti, 2.2 Å deep: 99.11"], "structure": {"about": "In Å, with z along the outward normal. The atoms with lines are numbered, and the rest of the species and the slab's nearest atoms follow.", "cell_ang": [[12.547, 0.0, 0.0], [-1.763, 12.492, 0.0], [0.0, 0.0, 21.0]], "atoms": ["Al1 0.00 0.00 0.00", "C2 -1.65 -1.26 0.15", "C3 -0.36 3.09 0.25", "C4 1.64 -0.79 0.83", "C5 -1.26 -2.44 1.05", "C6 2.92 -0.10 0.34", "Ti7 -1.41 -1.24 -2.30", "Si8 0.45 0.68 -2.41", "Ti9 3.17 0.22 -2.39", "Ti10 -0.48 3.34 -2.38", "C -0.34 1.74 0.96", "H 0.55 3.22 -0.37", "H -1.28 3.17 -0.36", "H -0.38 3.96 0.91", "H -1.28 1.64 1.52", "H 0.44 1.78 1.73", "H -0.74 -2.11 1.95", "H -2.14 -3.01 1.37", "H -0.59 -3.13 0.53", "H -2.43 -1.64 -0.55", "H -2.26 -0.55 0.72", "H 2.75 0.93 -0.05", "H 3.70 0.01 1.10", "H 3.41 -0.72 -0.43", "H 1.55 -0.65 1.91", "H 1.75 -1.87 0.68", "Ti 0.83 -0.53 -4.60", "Si -0.03 2.05 -4.54", "Si 3.55 -1.10 -4.55", "Si -1.90 0.03 -4.52", "Si -0.97 4.65 -4.58", "Si 2.28 2.66 -2.51", "Si -1.30 5.81 -2.47", "Si 2.62 1.52 -4.60", "Si -0.63 -3.75 -2.46", "Si -0.97 -2.57 -4.56", "Si 1.34 -1.83 -2.50", "Si -2.36 1.39 -2.41", "Si 3.99 -2.49 -2.40", "Si 5.81 -0.50 -2.47", "Si -4.21 -0.58 -2.50", "Si -3.28 3.81 -2.45", "Si 4.81 2.56 -2.46", "Si -3.17 -3.63 -2.48", "Si 1.23 5.68 -2.47", "Ti 5.32 1.03 -4.51", "Ti 1.74 4.16 -4.53", "Ti -3.67 -2.09 -4.51", "Ti -2.75 2.60 -4.62"]}, "run_times": ["the ground state of a slab in VASP, in PBEsol and then RPBE and then r²SCAN (118 atoms): 2,099 s on 16 vCPUs (Intel Xeon).", "a core hole of a slab in VASP, in PBEsol and then RPBE and then r²SCAN, 10 runs (118 atoms): 2,231 to 5,337 s each on 16 vCPUs (AMD EPYC, Intel Xeon)."]}